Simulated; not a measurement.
{"property": "core-level binding energies and their shifts (XPS)", "surface": "bare monoclinic HfO₂(-111)", "species": "HCl (hydrogen chloride), after a reaction on the surface. It is split into Cl (bonded to the surface's Hf) and H (bonded to the surface's O). Within the adsorbate 1 Cl–H bond opened.", "structure_from": "r²SCAN+rVV10 in our DFT code relaxed it, after a search with a learned potential. That search was for the whole adsorbate and met this product on the way, so other products may lie lower, and the barrier to it wasn't calculated. In that functional it lies at -2.21 eV from the clean slab and the free adsorbate.", "series": ["Core levels of the products of the adsorption of the hydrides of Si, P, S and Cl on bare monoclinic HfO₂(-111), changing the element", "Core levels of the products of the adsorption of the hydrogen halides on bare monoclinic HfO₂(-111), changing the halogen", "Core levels of the products of the adsorption of chlorinating gases on bare monoclinic HfO₂(-111), changing the gas", "Core levels of the products of the adsorption of HCl on bare oxides, changing the oxide", "Core levels of the products of the adsorption of HCl on bare HfO₂, changing its form and face", "Core levels of the products of the adsorption of HCl on monoclinic HfO₂(-111), changing how the surface is ended"], "slab": "The slab was cut from the bulk crystal, with 3 trilayers, of which the lowest is held. Its back is bare and relaxed. Here its cell has 72 O, 36 Hf, Cl and H in all, on 1.31 nm², which makes 0.76 of the added species per nm².", "definition": "A binding energy is the energy that takes one electron out of that atom's core shell, with the other electrons relaxed and the nuclei held, as in the main line of an X-ray photoelectron spectrum (XPS). It counts from the clean face's vacuum level, with the substrate's own lines held where they are on the clean face, as spectra are aligned in practice. A measured spectrum counts from the sample's Fermi level, and so lies several eV lower, so it's the distances between the lines here, the substrate's included, that compare with one. A shift is this line less the other, so that a positive one is a higher binding energy. Its initial-state part is the change in the depth of the shell's Kohn–Sham level without a hole, and its final-state part is the rest, which is negative where the hole is better screened. Satellites, multiplets and vibrations are left out.", "method": "Plane-wave PAW DFT in VASP 6.6.1, in r²SCAN, HSE06 and PBEsol, all on that one structure, with a cutoff of 450 eV, real-space projectors, Gaussian smearing of 0.05 eV, the Γ point, and the Coulomb kernel cut off across the vacuum. The PAW files are O, Hf_sv_GW, Cl_GW and H. Each energy is the difference of two self-consistent total energies, with and without the hole (ΔSCF). The hole is spherical and has no spin, and the rest of the core is frozen. The runs have no spin. The electron leaves the slab. Our own classical correction turns the thin slab, with a hole in every cell, into a thick solid with one hole. It treats the hole as a charge in a layered dielectric (after Komsa and Pasquarello, Phys. Rev. Lett. 110, 095505, 2013), whose permittivity is the slab's own answer to a field in r²SCAN. With a hole the bands' fillings are held, with few or no empty bands, so VASP's warnings of too few bands and of their order are expected. The energy is minimised until a step gains under 3 meV, or for at most 16 steps (twice, if those still gain over 30), in PBEsol from the ground state's orbitals, and then in each other functional from the last one's. That aims at the state which grows out of the ground state, though where the hole pulls an empty level down, electrons can drift into it. Charges are Bader's, from critic2, and count the hole's own. They're only a rough guide to a shift, since a hole makes its atom's basin swell, and the border between two atoms of one element moves easily. So a species' gain of Bader electrons overstates what the hole draws from the slab, most of all where its atom is bonded to the surface. A bond here is a distance within about 0.4 Å of the sum of two covalent radii.", "scale": "The calculation gives only differences, so each functional is made to match one measured line of each element, which no shift depends on: Cl 2p3/2 at 207.39 eV in HCl gas (as given by Beach, 1985); Hf 4f7/2 at 14.2 eV from the Fermi level in hafnium (as given by the X-Ray Data Booklet), with HSE06 made to match r²SCAN on HfCl4 gas instead; O 1s at 539.9 eV in H2O gas (as given by Ozaki et al., 2016). ", "known_errors": "Our lab check was on OH, water and small molecules on oxides, half of them on TiO₂. r²SCAN missed 14 measured shifts between two lines of one element in one sample by 0.30 eV on average, or 11% of their mean size (HSE06 by 0.31 eV and PBEsol by 0.29 eV), and by 1.1 at most, and had the right sign in 14 of the 14 of 0.2 eV or more. It missed 4 distances between lines of unlike elements by 0.34 eV on average, or 0.16% (HSE06 by 0.26 eV and PBEsol by 0.53 eV), and by 0.5 at most. That met our own marks. It had no case like this one, with such a species on this sort of substrate, so these values' errors may be larger. A transition metal's own line in a compound is less sure: r²SCAN missed 6 measured shifts of Ti, Cr, Fe and Co between gases by 0.45 eV on average, or 18% (HSE06 by 0.30 eV). The scale of Hf is set in a metallic crystal, and carries over to other materials less well. On such scales r²SCAN's binding energies of gases were off from measurements by -0.1 to +0.1 eV for Sn, -1.2 to -0.3 eV for Ti, -1.1 to -0.3 eV for Cr, +0.3 to +0.4 eV for Fe and +0.2 to +0.9 eV for Co (at most 0.3%), and no other element was tested. A distance between such a line and another element's has that error too, and shifts between like compounds should be surer. On the molecules by which we chose the PAW files, r²SCAN's shifts differed on average from those of all-electron PySCF, whose whole core relaxes, by 0.09 eV for Cl (3%; 7 molecules; 0.03 eV in the final-state part alone), 0.04 eV for Hf (2%; 3 molecules; 0.25 eV in the final-state part alone) and 0.03 eV for O (2%; 8 molecules; 0.05 eV in the final-state part alone). In tests on a few insulators and semiconductors, a line moved by 0.03 eV on average and 0.16 at most with the holes twice as far apart, at the same coverage (21 holes, in PBEsol); by 0.03 eV on average and 0.10 at most with a thicker slab (9 holes, in PBEsol); by 0.01 eV on average and 0.08 at most with a finer k-mesh (15 holes, in PBEsol); by 0.03 eV on average and 0.13 at most with a cutoff of 600 eV and exact projectors (9 holes, in r²SCAN). Between our thin slabs of one compound, the distance of the substrate's own lines from each other varies by up to about 0.4 eV (0.7 in SrTiO₃). No shift of a surface species from a free molecule was checked against measurements, and such a one also has the error of the face's vacuum level. The lines are for this coverage, and include the field of the species in the other cells. In three PBEsol tests outside metals, a quarter of the coverage moved a line by 0.14 to 0.37 eV, or 14 to 27% of the species' change to the vacuum level. A line also depends on its structure: bonds 0.02 Å shorter moved one molecule's Hf 4f by 0.22 eV.", "substrate": {"about": "Its own lines are of a hole on one atom near the clean slab's middle, which is only 4 Å under its outermost atoms, moved by their initial-state shifts to the mean of that element's atoms there.", "binding_energy_eV": {"Hf 4f7/2": {"r²SCAN": 21.57, "HSE06": 21.54, "PBEsol": 21.24}, "O 1s": {"r²SCAN": 535.48, "HSE06": 535.48, "PBEsol": 535.65}}, "standard_deviation_of_those_atoms'_levels_in_r²SCAN_eV": {"Hf": 0.1, "O": 0.33}, "electronic_permittivity_in_the_slab's_middle_in_r²SCAN": 4.5, "change_of_the_vacuum_level_from_the_clean_face's_in_r²SCAN_eV": 0.09}, "lines": [{"line": "Cl 2p3/2", "atom": "Cl1", "which_is": "Cl, bonded to Hf of the surface", "atoms_like_it_with_itself": 1, "bond_lengths_ang": {"surface Hf": [2.54]}, "height_over_the_clean_face's_outermost_heavy_atom_ang": 1.0, "binding_energy_eV": {"r²SCAN": 203.41, "HSE06": 203.4, "PBEsol": 203.47}, "shifts": [{"from": "free HCl's Cl bonded to H", "eV": {"r²SCAN": -3.98, "HSE06": -3.99, "PBEsol": -3.92}, "initial-state_part_in_r²SCAN_eV": -1.28, "final-state_part_in_r²SCAN_eV": -2.7}], "in_r²SCAN": {"bader_charge_without_and_with_the_hole_e": [-0.73, 0.03], "species'_gain_of_bader_electrons_with_the_hole": 0.25, "correction_for_the_hole's_images_already_included_eV": 2.41}}, {"line": "Hf 4f7/2", "atom": "Hf2", "which_is": "surface Hf bonded to 6 O, and to Cl of the species", "atoms_like_it_with_itself": 1, "bond_lengths_ang": {"O": [2.05, 2.12, 2.14, 2.17, 2.22, 2.22], "species Cl": [2.54]}, "height_over_the_clean_face's_outermost_heavy_atom_ang": -1.3, "binding_energy_eV": {"r²SCAN": 21.68, "HSE06": 21.65, "PBEsol": 21.34}, "shifts": [{"from": "the substrate's own line", "eV": {"r²SCAN": 0.11, "HSE06": 0.12, "PBEsol": 0.1}, "initial-state_part_in_r²SCAN_eV": 0.06, "final-state_part_in_r²SCAN_eV": 0.05}], "in_r²SCAN": {"bader_charge_without_and_with_the_hole_e": [2.62, 2.74], "correction_for_the_hole's_images_already_included_eV": 2.17}}, {"line": "O 1s", "atom": "O3", "which_is": "surface O bonded to H and 2 Hf", "atoms_like_it_with_itself": 1, "bond_lengths_ang": {"H": [0.96], "Hf": [2.15, 2.17]}, "height_over_the_clean_face's_outermost_heavy_atom_ang": 0.1, "binding_energy_eV": {"r²SCAN": 537.07, "HSE06": 537.06, "PBEsol": 537.08}, "shifts": [{"from": "the substrate's own line", "eV": {"r²SCAN": 1.58, "HSE06": 1.58, "PBEsol": 1.43}, "initial-state_part_in_r²SCAN_eV": 0.46, "final-state_part_in_r²SCAN_eV": 1.12}], "in_r²SCAN": {"bader_charge_without_and_with_the_hole_e": [-1.31, -0.82], "correction_for_the_hole's_images_already_included_eV": 2.29}}], "agreement_of_the_functionals": {"shifts_whose_sign_they_agree_on": 3, "shifts_whose_sign_they_disagree_on": 0, "their_mean_span": "0.08 eV, or 4% of the shifts' mean size"}, "clean_face's_top_atoms'_binding_energies_in_r²SCAN_eV": ["O bonded to 2 Hf, 0.0 Å deep: 534.35", "Hf bonded to 6 O, 1.4 Å deep: 21.67", "O bonded to 3 Hf, 0.5 Å deep: 535.17", "Hf bonded to 7 O, 1.4 Å deep: 21.33", "O bonded to 4 Hf, 2.2 Å deep: 535.37", "O bonded to 3 Hf, 1.0 Å deep: 535.04", "O bonded to 3 Hf, 2.5 Å deep: 535.28"], "structure": {"about": "In Å, with z along the outward normal. The atoms with lines are numbered, and the rest of the species and the slab's nearest atoms follow.", "cell_ang": [[11.87, 0.0, 0.0], [-4.945, 11.033, 0.0], [0.0, 0.0, 20.0]], "atoms": ["Cl1 0.00 0.00 0.00", "Hf2 -0.31 -1.12 -2.26", "O3 -1.34 3.05 -0.88", "H -1.42 2.40 -0.17", "O -2.26 -1.64 -1.91", "O 0.90 0.42 -3.10", "O 0.06 -3.13 -2.86", "Hf -2.95 4.02 -1.93", "Hf -0.17 2.23 -2.51", "O 1.71 -1.65 -1.69", "O -0.73 -1.24 -4.44", "O -1.55 0.72 -2.44", "O -1.89 3.32 -3.43", "O -1.56 5.62 -1.83", "O -4.05 2.17 -1.49", "O 0.74 4.19 -2.91", "O 1.62 2.25 -1.46", "Hf 2.74 0.30 -1.80", "Hf -3.48 0.07 -2.17", "Hf 0.40 -3.07 -4.95", "Hf 0.58 0.34 -5.23", "Hf 2.15 -3.62 -2.13", "O 1.70 -1.49 -5.14"]}, "run_times": ["the ground state of a slab in VASP, in PBEsol and then r²SCAN and then HSE06, with its answer to a field (110 atoms): 2,909 s on 16 vCPUs (AMD EPYC).", "a core hole of a slab in VASP, in PBEsol and then r²SCAN and then HSE06, 3 runs (110 atoms): 1,568 to 1,946 s each on 16 vCPUs (AMD EPYC)."]}